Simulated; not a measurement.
{"formula": "Co5B16", "space_group": "Pmma", "property": "Bader charges", "method": {"name": "r²SCAN, with Bader's analysis of the density", "program": "our DFT code", "known_error": "In our tests on over 100 crystals, our DFT code's and VASP's mean charges of an element differed by 0.01 e in the median, and by about 0.3 e at most, in perchlorates, where our DFT code's match a calculation with all the electrons."}, "notes": ["Sites are numbered by element in the order of the structure's list, and are given only where an element's atoms differ by 0.05 e or more.", "A Bader charge is not an oxidation state: in a salt it's usually smaller, and in an alloy it also counts how the atoms share the space.", "Our own script averages the atoms' charges, and gives any maximum of the density on a bond between two like atoms of a non-metal or metalloid to those atoms.", "Electrons between the atoms, as in an electride, count as an atom's unless the density has a maximum there.", "The remaining notes are on the crystal's structure and ground state.", "r²SCAN puts the magnetic metals Cr, Fe and Co too low in energy beside many of their compounds, so one that has been made can seem unstable, most of all where that element is among its competing phases."], "values": {"mean_charges_e": {"Co": 0.36, "B": -0.11}, "charges_of_unlike_sites_e": {"Co1": 0.33, "Co2": 0.39, "Co3": 0.33, "B1": -0.51, "B2": 0.08, "B3": 0.06, "B4": -0.2, "B5": -0.2, "B6": -0.03, "B7": -0.24, "B8": 0.01, "B9": -0.08}, "mean_basin_volumes_Å3": {"Co": 8.6, "B": 6.7}}, "structure": {"cell": {"a": 18.946, "b": 2.92, "c": 5.426}, "sites": [["Co", "2a", 0, 0, 0], ["Co", "4i", 0.1539, 0, 0.4285], ["Co", "4j", 0.1834, 0.5, 0.0488], ["B", "2e", 0.25, 0, 0.2142], ["B", "2f", 0.25, 0.5, 0.3905], ["B", "4i", 0.0686, 0, 0.6945], ["B", "4i", 0.105, 0, 0.0169], ["B", "4i", 0.1619, 0, 0.7889], ["B", "4j", 0.009, 0.5, 0.7073], ["B", "4j", 0.0713, 0.5, 0.4933], ["B", "4j", 0.077, 0.5, 0.1778], ["B", "4j", 0.2026, 0.5, 0.668]], "relaxed_in": "r²SCAN", "starting_structure": "a calculated one from the Materials Project"}, "ground_state": {"method": "r²SCAN", "program": "our DFT code", "energy_above_hull_meV_per_atom": 30, "magnetic_order": "none"}, "run_times": {"this_property": ["Our DFT code, r²SCAN single point with Bader charges (42 atoms, 308 k-points): 50 s on 16 vCPUs (AMD EPYC)."]}}